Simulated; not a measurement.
{"formula": "BiAsTeSe2", "space_group": "R3m", "property": "piezoelectric response", "method": {"name": "r²SCAN+rVV10, from the Berry phases and stresses of strained cells, the Born charges and the vibrations at Γ, at 0 K, with the response to a field in r²SCAN", "program": "dft", "known_error": "In our tests of r²SCAN on three crystals like wurtzite, d₃₃ was 2 to 20% from the measured one, and a soft crystal's coefficients, or those whose electrons' and atoms' parts largely cancel, can be much further off."}, "notes": ["The coefficients are the independent ones of one domain, in Voigt's notation, with x along a and y in the plane of a and b. e is for a held strain, and d for a free crystal. Both change sign in the inverted crystal.", "The remaining notes are on the crystal's structure and ground state.", "The ground state's two gaps alone don't show whether spin–orbit coupling has inverted the bands.", "Without spin–orbit coupling, the gap in r²SCAN+rVV10 of a compound of Pb, Bi or Po can be far wider than the real one, as it is in PbTe and Bi₂Te₃.", "With spin–orbit coupling a gap in r²SCAN+rVV10 is usually too narrow, unless the bands are inverted, so it needn't be nearer the real one than the gap without."], "caution": "Some of these results are doubtful; see the notes after them.", "structure": {"cell": {"a": 4.049, "c": 29.335}, "sites": [["Bi", "3a", 0, 0, 0], ["As", "3a", 0, 0, 0.21], ["Te", "3a", 0, 0, 0.8235], ["Se", "3a", 0, 0, 0.3888], ["Se", "3a", 0, 0, 0.601]], "relaxed_in": "r²SCAN+rVV10", "starting_structure": "a calculated one, made by putting other elements into a structure from the Materials Project or the Crystallography Open Database and relaxing it with the learned potential PET-OMat"}, "values": {"largest_longitudinal_e_C_per_m2": 0.93, "largest_longitudinal_d_pC_per_N": 30.5, "largest_shear_d_pC_per_N": 38.7, "size_of_hydrostatic_d_pC_per_N": 22.7, "largest_longitudinal_g_mV_m_per_N": 143, "largest_thickness_coupling_k2_percent": 11.6, "largest_shear_thickness_coupling_k2_percent": 2.9, "largest_clamped_film_e31f_C_per_m2": 0.54, "largest_harvesting_figure_GPa": 0.69, "e_C_per_m2": {"e15": 0.55, "e22": -0.07, "e31": 0.15, "e33": 0.93}, "d_pC_per_N": {"d15": 36.8, "d22": -6.0, "d31": -3.9, "d33": 30.5}, "elastic_constants_GPa": {"C11": 94.3, "C12": 23.7, "C13": 20.0, "C33": 35.7, "C44": 18.1, "C14": -9.6}}, "ground_state": {"method": "r²SCAN+rVV10", "program": "dft", "energy_above_hull_meV_per_atom": 10, "magnetic_order": "none"}, "notes_on_the_results": {"notes": ["The longitudinal e is largest in size along c, at +0.93 C/m². Of that, +0.20 comes from the electrons with the atoms held, and +0.73 from the atoms' shifts, to which the vibration at 77 cm⁻¹ (43% Te, 25% Bi, 17% As and 14% Se, by kinetic energy) gives +0.54.", "A plate's most nearly longitudinal thickness vibration has a coupling k² of up to 11.6%, with the plate's normal along c. Along it, the static permittivity with the cell held is 21.0, and the stiffness against stretching is 36 GPa. A shear thickness vibration's k² is up to 2.9%, with the normal along (x, y, z) = (0.00, 0.41, 0.91). Its motion is along (x, y, z) = (0.00, −0.66, 0.75), with an e of 0.48 C/m² in size and a stiffness at zero field of 19.3 GPa. The static permittivity along that normal is 46.1.", "In a film that its substrate holds in the plane, the transverse coefficient e₃₁,f, which is the charge on its faces for a stretch in the plane, is up to 0.54 C/m² in size, with the film's normal along (x, y, z) = (0.00, −0.88, 0.47). With that normal, e₃₁,f is −0.54 C/m² for a stretch along (x, y, z) = (1.00, 0.00, 0.00), against −0.08 for one across that. Of the −0.54, −0.14 comes from the electrons with the atoms held, and −0.40 from the atoms' shifts, to which the vibration at 43 cm⁻¹ (37% As, 27% Bi, 25% Te and 11% Se, by kinetic energy) gives −0.27. The harvesting figure e₃₁,f²/ε is up to 0.69 GPa, with the normal along (x, y, z) = (0.00, −0.06, 1.00), where e₃₁,f is 0.38 C/m² in size and the film's relative permittivity is 24.3.", "In size, the largest longitudinal d is 30.5 pC/N, along c. The largest voltage coefficient g of a plate with electrodes on its faces, which is d over the free crystal's permittivity, both along its normal, is 143 mV m/N, along c. The largest shear coefficient of any cut is 38.7 pC/N in size, with the field along a, and the shear in a plane that contains the field. The hydrostatic coefficient, which is the polarisation that an equal pressure on all sides gives, is 22.7 pC/N in size. For a field along the polar axis, in whichever sense gives the larger result, the least of the three principal strain coefficients is −3.9 pC/N.", "A run warned that its k-mesh is coarse for the Berry phase, since the states at two neighbouring points overlap by only 0.69. So e and the figures that follow from it may be off, by an amount that we haven't tested.", "Spin–orbit coupling more than halves the gap in r²SCAN+rVV10, so these values, which leave it out, may be far off."]}, "run_times": {"this_property": ["r²SCAN+rVV10 finite-difference Γ-point phonons with their ground state (5 atoms, 338 k-points): 66 s on 16 vCPUs (AMD EPYC).", "r²SCAN DFPT permittivity and Born charges with their ground state (5 atoms, 338 k-points, further k-points of its own for the field's response): 35 s on 16 vCPUs (AMD EPYC).", "r²SCAN+rVV10 single point with Berry-phase polarisation, 5 runs (5 atoms, 11×11×11 k-mesh): 49 s to 2.5 min each on 4 vCPUs (Intel Xeon), summing to 7.8 min.", "Together these used 58 vCPU-minutes."]}}